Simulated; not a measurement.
{"formula": "PdH2Br6", "space_group": "C2/c", "property": "effective masses", "method": {"name": "r²SCAN+rVV10 without spin–orbit coupling or phonons, as the bare bands' conductivity masses, averaged over each edge's carriers at 300 K", "program": "The DFT code and BoltzTraP2 26.3.1", "known_error": "In our tests against HSE06 with spin–orbit coupling, r²SCAN's mean masses were 8% off for the electrons of 12 semiconductors and 13% off for the holes of nine, which were mostly too light."}, "notes": ["A carrier's mass is the harmonic mean over directions.", "The distance to the next band is the least at one k-point, among the states within 0.1 eV of the edge.", "Coordinates of k are in the reciprocal axes of the conventional cell."], "caution": "The crystal's structure or ground state is in some doubt; see the notes after the results.", "structure": {"cell": {"a": 15.157, "b": 5.931, "c": 11.278, "beta": 102.47}, "sites": [["Pd", "4e", 0, 0.1359, 0.25], ["H", "8f", 0.1772, 0.3811, 0.3523], ["Br", "8f", 0.0462, 0.1617, 0.4704], ["Br", "8f", 0.1588, 0.1279, 0.2346], ["Br", "8f", 0.1647, 0.5471, 0.4498]], "relaxed_in": "r²SCAN+rVV10", "starting_structure": "a calculated one from the Alexandria database"}, "values": {"electron_mass_mₑ": 1.2, "electron_masses_by_direction_mₑ": {"along b": 0.9, "at 13° from a": 0.95, "at 13° from the normal to the ab plane": 3.0}, "electron_density_of_states_mass_mₑ": 2.2, "effective_density_of_conduction_states_at_300_K_per_cm3": 8e+19, "conduction_bottom_at": "zone-boundary point k = (1, 0, 0)", "distance_to_the_next_conduction_band_eV": 0.05, "hole_mass_mₑ": 3.0, "hole_masses_by_direction_mₑ": {"along a": 1.4, "normal to the ab plane": 5.3, "along b": 9.1}, "hole_density_of_states_mass_mₑ": 3.5, "effective_density_of_valence_states_at_300_K_per_cm3": 1.6e+20, "valence_top_at": "zone-boundary point k = (1, 0, 0)", "distance_to_the_next_valence_band_eV": 0.0}, "ground_state": {"method": "r²SCAN+rVV10", "program": "dft", "energy_above_hull_meV_per_atom": 124, "magnetic_order": "none"}, "notes_on_the_results": {"notes": ["The remaining notes are on the crystal's structure and ground state.", "In our tests on compounds of Rh, Ir, Pd, Pt or Au with oxygen or a halogen, so narrow a gap in r²SCAN+rVV10 was typically 45 to 65% narrower than HSE06's, which may itself be too wide."]}, "run_times": {"this_property": ["r²SCAN+rVV10 single point with band energies, 5 runs (18 atoms, 24 k-points): from 4 s (bands at 36 k-points) to 39 s (bands at 320 k-points) on 16 vCPUs, summing to 2.1 min.", "BoltzTraP2, band interpolation and Boltzmann transport (18 atoms, 9 bands, 525 irreducible k-points): 5 s on 4 vCPUs (Intel Xeon).", "Together these used 35 vCPU-minutes."]}}